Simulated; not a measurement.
{"title": "COF₂ breaking its C–F bond, on bare Si₀.₅Ge₀.₅(100), with buckled dimers (p(2×2))", "sort": "an etchant's dissociation", "process": "chemical etching, by neutral molecules or atoms in a vacuum, with no ions, light or solvent", "equation": "the surface + COF₂(g) → COF (on 1 Ge and 1 Si) + F (on 1 Si)", "notation": "A star marks an atom that is bound to the rest of the solid, a dot a dangling bond, and (g) one molecule or atom in the gas.", "surface": "bare Si₀.₅Ge₀.₅(100), with buckled dimers (p(2×2)).", "molecules": ["COF₂, carbonyl fluoride"], "series": [{"series": "A molecule breaks one of its bonds on a bare surface (the surface: bare Si₀.₅Ge₀.₅(100), with buckled dimers (p(2×2)))", "what_changes": "the etchant", "here": "COF₂"}, {"series": "A molecule breaks one of its bonds on a bare surface (the etchant: COF₂)", "what_changes": "the surface and its site", "here": "bare Si₀.₅Ge₀.₅(100), with buckled dimers (p(2×2))"}], "method": {"slab": "The slab was cut from the bulk crystal, with 7 atomic layers and an H-capped back. The lowest 2 layers and their H are held. For this record DFT relaxed all but the 32 held atoms of the slab's 72 (Ge₂₈Si₂₈H₁₆), in a periodic cell of 11.07 by 11.07 Å at 90° (1.22 nm²) that is 25 Å high. The cell's sides and the held atoms' places were set beforehand, with our DFT code, another plane-wave PAW code.", "dft": "Plane-wave PAW DFT in VASP 6.6.1, with a cutoff of 500 eV, a 2×2 mesh of k-points shifted from Γ by 0.5 and 0.5 of a step, Gaussian smearing of 0.01 eV and a dipole correction. Each gas is one molecule in a box, at the same cutoff. The PAW datasets are VASP's C_GW_new, F_GW_new, Ge_GW, Ge_d, H_GW, O_GW_new and Si, whose projectors are applied in real space on slabs. Of an element's two, the one with the d shell as valence is for its atoms in the bonds that the search named, those that leave, those bound to N, O or F before the step, and a gas's. Structures were converged on r²SCAN+rVV10's own forces, to 0.03 eV/Å unless a doubt says otherwise, by our optimiser, in which a learned potential only chooses the next point. Each energy is then a single point from a fresh start, with its total moment held at a whole number. Where a closed shell on a slab had orbitals that polarise easily, or a narrow gap, a start with opposed moments was tried too, and a triplet if that won, if the gap was narrow or, in r²SCAN+rVV10, if one atom had filled and empty levels close together. A molecule with a small gap was tried at other total moments. Other methods began from r²SCAN+rVV10's moments, and on a slab kept an open shell's total. The lowest state is given, and that search can miss a lower one. The values in HSE06-D3(BJ), rev-vdW-DF2 and RPBE are such single points on r²SCAN+rVV10's structures, and not those methods' own minima or saddles. RPBE has no dispersion term, so can put a state that dispersion binds, as it does a large adsorbed molecule, far too high. Short launches in RPBE start each run, seed its spins, and print the charges of r²SCAN+rVV10's orbitals, which they then hold still. Their energies and forces, of which VASP can warn, aren't used. HSE06's exact exchange is on VASP's coarser grid (PRECFOCK = Fast), which by an estimate puts about 1% of such cases off by 0.02 to 0.05 eV, or over 10% of a small value.", "search": "Paths were searched with the potential PET-MAD (PET-MAD-S 1.6, learned from r²SCAN without spin), with D3(BJ) added. From 16 choices of reacting atoms it relaxed 101 poses with the bonds half made, tried to climb from 16 of them to saddles, and drove the bonds from 10 other starts, and found 10 paths, repeats included. The choices were of these sorts: with only F drawn to Ge; with only F drawn to Si; with F drawn to Si and C to Ge; with F drawn to Ge and C to Si; with F drawn to Ge and C to Ge. 3 of the lowest paths were then tried in DFT. The record gives one that runs downhill from the gas if there is one, and otherwise the lowest, preferring those without side reactions. Each saddle has a negative curvature in DFT, and was followed down on both sides. A lower path, or another reaction altogether, may exist. Any barrier between the gas and the path's start wasn't searched for in DFT. Beside those counts, a second search from 40 new starts, with another learned potential, offered DFT no further path. The lowest product was also sought by a second search, from new starts.", "zero_point_terms": "They are harmonic, from the vibrations of 10 atoms at and around the reacting bonds, with all the others held. DFT's are from central differences of 0.03 Å, which soften the turning of an X–H, so that a free H₂'s or HF's reads up to about 200i cm⁻¹. "}, "known_errors": ["This sort of step hasn't been checked against measurements. Where 17 saddles from the same search were set against experiments, mostly for small molecules on silicon and metals, r²SCAN+rVV10's energy from the gas was off by 0.38 eV on average (70% of their mean size), and too low in 16. These checks, and any counts of repeated searches, are from calculations in our DFT code, another code. The quickest 26 of 28 steps that were searched afresh in both codes had the same sort of outcome, though in one a search found only a part of the path. Their r²SCAN+rVV10 barriers and other energies differed by a mean 0.018 eV (under 2%), and by at most 0.05 eV but for two reaction energies (0.13 and 0.28 eV), whose searches probably found different products. The other 2 weren't compared.", "In a random 44 steps with a whole barrier, a harder search from another seed moved that by a mean 0.04 eV (3%), and lowered no highest saddle by over 0.05 eV, but in two it found only a barrier 0.3 or 0.5 eV (5 or 48%) higher. Of eight with a partial or stray path, it lowered one by 1.05 eV (75% of those barriers' mean). Of 11 with no barrier, it gave a saddle in one. ", "Energies are electronic ones, extrapolated to no smearing, with no zero-point, thermal or entropy terms and no spin–orbit coupling. They hold for this slab and coverage, and the slab's size wasn't varied for this case.", "The usual search tries only some starts, at nearby pairs of sites, so for a dissociation it can miss a much easier route, such as an attack from another side or by a farther atom."], "doubts": ["The alloy is one random arrangement, with each layer half Ge and every dimer Si–Ge, whereas Ge gathers at a real face.", "Some of these results are doubtful; see the notes after them."], "reacting_bonds": {"mechanism_searched": "One C–F bond parts. The halves were drawn towards open atoms of the surface, but are free to end anywhere, or to part further.", "site_and_mechanism": "with F drawn to Si and C to Ge", "bonds_to_break": ["F75–C73"], "pairs_that_the_search_drew_together": ["Si55–F75", "Ge54–C73"]}, "outcome": "One saddle was found on the path. The lowest product found with no other bond of the gas parted is COF (on 1 Ge) + F (on 1 Si).", "values": [{"quantity": "barrier, for a later part of the step", "definition": "The energy of the saddle less that of the adsorbed complex. The path itself starts 0.16 eV above the latter, and no barrier between those two was calculated.", "eV": {"r²SCAN+rVV10": 0.66, "HSE06-D3(BJ)": 0.87, "rev-vdW-DF2": 0.48, "RPBE": 0.63}, "agreement": "The slab's 3 methods with dispersion span 0.39 eV, or 59% of r²SCAN+rVV10's value.", "zero_point_term_to_add_eV": {"r²SCAN+rVV10": -0.02}}, {"quantity": "saddle's energy from the gas, for a later part of the step", "definition": "The energy of the saddle less that of the reactants apart. It's negative where the saddle lies below the gas's level.", "eV": {"r²SCAN+rVV10": -0.88, "HSE06-D3(BJ)": -0.54, "rev-vdW-DF2": -0.76, "RPBE": 0.0}, "agreement": "The slab's 3 methods with dispersion agree on the sign, and span 0.34 eV, or 39% of r²SCAN+rVV10's value.", "zero_point_term_to_add_eV": {"r²SCAN+rVV10": -0.01}}, {"quantity": "reverse barrier, for a part of the step", "definition": "The energy of the saddle less that of the path's end.", "eV": {"r²SCAN+rVV10": 1.93, "HSE06-D3(BJ)": 2.01, "rev-vdW-DF2": 1.78, "RPBE": 1.99}, "agreement": "The slab's 3 methods with dispersion span 0.23 eV, or 12% of r²SCAN+rVV10's value.", "zero_point_term_to_add_eV": {"r²SCAN+rVV10": -0.02}}, {"quantity": "adsorption energy, as an adduct", "definition": "The energy of the adsorbed complex less that of the reactants apart. It's negative where the gas binds, and includes the adduct's new bonds (Si51–O74 at 1.72 Å and Ge56–C73 at 2.07 Å). Only places near the reacting sites were searched.", "eV": {"r²SCAN+rVV10": -1.54, "HSE06-D3(BJ)": -1.41, "rev-vdW-DF2": -1.24, "RPBE": -0.63}, "agreement": "The slab's 3 methods with dispersion agree on the sign, and span 0.30 eV, or 19% of r²SCAN+rVV10's value. RPBE, without dispersion, has the same sign as r²SCAN+rVV10.", "zero_point_term_to_add_eV": {"r²SCAN+rVV10": 0.02}}, {"quantity": "reaction energy", "definition": "The energy of the path's end less that of the reactants apart. It's negative where the step releases energy. The product is the minimum in which this path ends, and may not be the lowest.", "eV": {"r²SCAN+rVV10": -2.81, "HSE06-D3(BJ)": -2.55, "rev-vdW-DF2": -2.54, "RPBE": -1.99}, "agreement": "The slab's 3 methods with dispersion agree on the sign, and span 0.27 eV, or 10% of r²SCAN+rVV10's value. RPBE, without dispersion, has the same sign as r²SCAN+rVV10.", "zero_point_term_to_add_eV": {"r²SCAN+rVV10": 0.01}}, {"quantity": "reaction energy to the lowest product found", "definition": "The energy of the same bond's splitting, to the lowest product of a separate search over sites and conformers, which a learned potential proposed and DFT relaxed. No path to that product was calculated. This case's series take this value. Its route or site: with F drawn to Ge and C to Ge. In it Ge50 is bonded to C73, Si47, Si42 and Si53; Ge52 is bonded to Si49, Ge44 and Ge45; C73 is bonded to O74, F76 and Ge50; F75 is bonded to Si53.", "eV": {"r²SCAN+rVV10": -2.94, "HSE06-D3(BJ)": -2.78, "rev-vdW-DF2": -2.61, "RPBE": -2.26}, "agreement": "The slab's 3 methods with dispersion agree on the sign, and span 0.33 eV, or 11% of r²SCAN+rVV10's value. RPBE, without dispersion, has the same sign as r²SCAN+rVV10."}], "states": {"about": "All of these are r²SCAN+rVV10's, unless a key names another method. An atom's number is its place in the cell, and a bonded neighbour is any atom within about 1.3 times the sum of the covalent radii, which at a saddle can be a mere contact. Energies count from the surface before the step, with any arriving gas far away. An imaginary wavenumber is from DFT's curvature along a direction that the optimiser's model gave, so its size is roughly a lower limit. Stiff vibrations are the harmonic ones above 1300 cm⁻¹, of the atoms around the reacting bonds alone. A slab's gap and edges are those of the whole thin slab at its k-points, surface states and underside included, so they aren't the material's own. Those points omit Γ, so they can overstate even the slab's gap, and serve only to compare states. Where a molecule has no bound empty level, its LUMO is a state of its box. The dipole is the whole cell's, and is positive where its positive end is on top. Bader's charges are left out where their basins were doubtful, and on a slab with covalent bonds between like atoms, where their signs can mislead. Hirshfeld's are on another scale, and are usually several times smaller. ", "in_order": [{"state": "the surface before the step", "is": "a minimum", "bonded_neighbours_Å": {"Ge54": "Si55 2.46, Si43 2.49, Ge46 2.52", "Si55": "Si47 2.32, Si48 2.33, Ge54 2.46"}, "hirshfeld_charges_e": {"Ge54": -0.05, "Si55": 0.09}, "gap_eV": {"r²SCAN+rVV10": 0.57, "HSE06-D3(BJ)": 0.92}, "band_edges_from_the_vacuum_eV": {"r²SCAN+rVV10": {"highest_filled": -5.29, "lowest_empty": -4.72}, "HSE06-D3(BJ)": {"highest_filled": -5.42, "lowest_empty": -4.51}}, "dipole_e_Å": -0.19}, {"state": "the arriving gas", "is": "a molecule of COF₂", "lengths_Å": {"F75–C73": 1.32}, "stiff_vibrations_per_cm": [1967], "bonded_neighbours_Å": {"C73": "O74 1.17, F75 1.32, F76 1.32", "F75": "C73 1.32"}, "hirshfeld_charges_e": {"C73": 0.34, "F75": -0.06}, "homo_lumo_gap_eV": {"r²SCAN+rVV10": 7.49, "HSE06-D3(BJ)": 9.05}}, {"state": "the adsorbed complex", "is": "a minimum off the path, the lowest that was found with the gas whole, which may lie at another site", "energy_eV": -1.54, "lengths_Å": {"F75–C73": 1.36, "O74–Si51": 1.72, "C73–Ge56": 2.07}, "bonded_neighbours_Å": {"Si51": "O74 1.72, Si43 2.34, Ge56 2.39, Ge44 2.39", "Ge56": "C73 2.07, Si51 2.39, Si48 2.39, Ge41 2.43", "C73": "F76 1.36, F75 1.36, O74 1.38, Ge56 2.07", "O74": "C73 1.38, Si51 1.72", "F75": "C73 1.36"}, "hirshfeld_charges_e": {"Si51": 0.14, "Ge56": 0.05, "C73": 0.17, "O74": -0.23, "F75": -0.11}, "gap_eV": {"r²SCAN+rVV10": 0.61, "HSE06-D3(BJ)": 0.98}, "dipole_e_Å": -0.49, "other_bonds_since_the_reactants": "Si51–O74 and Ge56–C73 formed"}, {"state": "the path's start", "is": "a minimum", "energy_eV": -1.38, "lengths_Å": {"F75–C73": 1.37, "Si55–F75": 3.72, "Ge54–C73": 2.11}, "other_bonds_since_the_reactants": "Si51–O74 formed"}, {"state": "the saddle", "is": "a saddle", "energy_eV": -0.88, "lengths_Å": {"F75–C73": 1.64, "Si55–F75": 2.27, "Ge54–C73": 2.06}, "imaginary_wavenumber_per_cm": 331, "bonded_neighbours_Å": {"Ge54": "C73 2.06, Si43 2.35, Si55 2.39, Ge46 2.44", "Si55": "F75 2.27, Si48 2.33, Si47 2.36, Ge54 2.39", "C73": "O74 1.30, F76 1.33, F75 1.64, Ge54 2.06", "F75": "C73 1.64, Si55 2.27"}, "hirshfeld_charges_e": {"Ge54": 0.05, "Si55": 0.14, "C73": 0.18, "F75": -0.15}, "gap_eV": {"r²SCAN+rVV10": 0.69, "HSE06-D3(BJ)": 1.04}, "dipole_e_Å": -0.34, "other_bonds_since_the_reactants": "Si51–O74 formed"}, {"state": "the path's end", "is": "a minimum", "energy_eV": -2.81, "lengths_Å": {"F75–C73": 3.66, "Si55–F75": 1.61, "Ge54–C73": 2.06}, "stiff_vibrations_per_cm": [1471], "bonded_neighbours_Å": {"Ge54": "C73 2.06, Si43 2.37, Si55 2.49, Ge46 2.49", "Si55": "F75 1.61, Si48 2.36, Si47 2.36, Ge54 2.49", "C73": "O74 1.24, F76 1.32, Ge54 2.06", "F75": "Si55 1.61"}, "hirshfeld_charges_e": {"Ge54": 0.06, "Si55": 0.18, "C73": 0.18, "F75": -0.2}, "gap_eV": {"r²SCAN+rVV10": 0.76, "HSE06-D3(BJ)": 1.12}, "dipole_e_Å": -0.21, "other_bonds_since_the_reactants": "Si51–O74 formed"}]}, "structures": {"about": "Positions in Å of the reacting groups and the atoms that hold them, with the vacuum along +z. The minima and saddles are r²SCAN+rVV10's. The slab is periodic in its plane, so two bonded atoms may be printed a cell apart.", "the path's start": "Si43 4.10 9.82 13.52; Ge46 1.42 6.95 14.08; Si47 -1.46 9.48 14.02; Si48 1.48 12.42 13.79; Si51 4.71 11.43 15.09; Ge54 2.46 9.00 15.03; Si55 0.56 10.46 14.59; C73 3.56 9.58 16.74; O74 4.62 10.38 16.46; F75 2.71 10.21 17.61; F76 4.03 8.48 17.39", "the saddle": "Si43 4.13 9.82 13.54; Ge46 1.35 6.87 14.00; Si47 -1.39 9.51 14.06; Si48 1.52 12.45 13.79; Si51 4.57 11.52 15.10; Ge54 2.41 8.90 14.85; Si55 0.65 10.50 14.73; C73 3.06 9.79 16.60; O74 4.11 10.56 16.55; F75 1.74 10.76 16.70; F76 2.98 9.15 17.76", "the path's end": "Si43 4.09 9.83 13.52; Ge46 1.38 6.94 14.06; Si47 -1.34 9.51 14.00; Si48 1.50 12.42 13.82; Si51 4.72 11.54 14.97; Ge54 2.37 9.05 14.95; Si55 0.47 10.66 14.99; C73 3.55 9.52 16.57; O74 4.43 10.40 16.54; F75 0.22 11.04 16.54; F76 3.41 8.94 17.74"}, "notes_on_the_results": {"doubts": ["The path starts from an adduct, with Ge54–C73 formed already. No saddle was located for that, and any adsorption energy may be an adduct's."]}, "run_times": ["search for the step's paths with the learned potential PET-MAD and D3(BJ) (76 atoms): 1,378 s on 16 vCPUs (Intel Xeon).", "starts for a second search with the learned potential PET-MAD and D3(BJ) (76 atoms): 352 s on 8 vCPUs (AMD EPYC).", "searches for saddles and their ends with a learned potential, and not DFT (76 atoms): 154 s on one shared H100.", "r²SCAN+rVV10 relaxation in VASP, with the learned potential PET-MAD choosing the steps (72 atoms): 555 s on 16 vCPUs (AMD EPYC).", "r²SCAN+rVV10 single point in VASP, after a rough start in RPBE, 10 runs (72 to 76 atoms): 848 to 1,692 s each on 32 vCPUs (AMD EPYC, Intel Xeon).", "r²SCAN+rVV10 relaxation of a molecule in VASP, with the learned potential PET-MAD choosing the steps (4 atoms): 619 s on 8 vCPUs (AMD EPYC).", "r²SCAN+rVV10 single point of a molecule in VASP, after a rough start in RPBE (4 atoms): 80 s on 8 vCPUs (AMD EPYC).", "r²SCAN+rVV10 search for saddles and their ends in VASP, with the learned potential PET-MAD choosing the steps (76 atoms): 7,007 s on 32 vCPUs (AMD EPYC).", "r²SCAN+rVV10 relaxation in VASP, with the learned potential PET-MAD choosing the steps, 6 runs (76 atoms): 349 to 587 s each on 32 vCPUs (AMD EPYC, Intel Xeon).", "search for the lowest product with the learned potential PET-MAD and D3(BJ) (76 atoms): 322 s on 16 vCPUs (AMD EPYC).", "first guesses at the step's saddles with the learned potential PET-MAD and D3(BJ) (76 atoms): 229 s on 16 vCPUs (AMD EPYC).", "relaxations with a learned potential, and not DFT (76 atoms): 32 s on one shared H100.", "checks of the proposed structures with the learned potential PET-MAD and D3(BJ) (76 atoms): 18 s on 8 vCPUs (AMD EPYC).", "rev-vdW-DF2 single point in VASP, after a rough start in RPBE, 5 runs (72 to 76 atoms): 535 to 1,301 s each on 16 vCPUs (AMD EPYC).", "RPBE single point in VASP, after a rough start in RPBE, 5 runs (72 to 76 atoms): 323 to 758 s each on 16 vCPUs (AMD EPYC).", "HSE06-D3(BJ) single point in VASP, after a rough start in RPBE, 5 runs (72 to 76 atoms): 602 to 1,532 s each on 32 vCPUs (AMD EPYC, Intel Xeon).", "rev-vdW-DF2 single point of a molecule in VASP, after a rough start in RPBE (4 atoms): 43 s on 8 vCPUs (AMD EPYC).", "RPBE single point of a molecule in VASP, after a rough start in RPBE (4 atoms): 26 s on 8 vCPUs (AMD EPYC).", "HSE06-D3(BJ) single point of a molecule in VASP, after a rough start in RPBE (4 atoms): 36 s on 8 vCPUs (AMD EPYC).", "r²SCAN+rVV10 force constants by finite differences in VASP, 4 runs (72 to 76 atoms): 3,914 to 6,723 s each on 32 vCPUs (AMD EPYC, Intel Xeon).", "r²SCAN+rVV10 force constants by finite differences in VASP (4 atoms): 555 s on 8 vCPUs (AMD EPYC)."]}